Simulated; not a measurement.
{"material": "PtAl₂ on ZnTe(001)", "family": "metallic compounds on III–V and II–VI semiconductors", "design": {"semiconductor": "ZnTe", "face": "(001)", "contact": "PtAl2"}, "name": "PtAl₂ on ZnTe(001)", "semiconductor": "ZnTe", "semiconductor_face": "(001)", "contact": "PtAl2", "contact_structure": "relaxed from COD 9009032", "contact_space_group": "Fm-3m", "spin": "none, so any magnetic order is left out", "terminating_element": null, "segregated_element": null, "method": "Periodic cells of alternating semiconductor and contact, each with two interfaces and its own orientation of the contact, which takes the strain. The learned potential PET-MAD chose each cell's endings and arrangement. Our DFT code then relaxed all but the semiconductor's middle in r²SCAN (PAW, 480 eV). A barrier joins r²SCAN's Fermi level to the bulk's HSE06 band edges through the electrostatic potential in that middle, with spin–orbit coupling in the valence edge. It and the interface energy are means of the cell's two interfaces. The interface energy is against the bulk semiconductor and the strained contact, whose strain energy is the learned potential's, at the chemical potentials given, which are in the middle of any range that is left free, and against the pure element for any added atoms. That with no reservoir has each cell at the potentials that favour it least, of those that the two crystals allow. A relaxation has settled once its forces are under 0.12 eV/Å and the next step promises under 0.03 eV, or once they are under 0.35 eV/Å and two steps have gained under 0.03 eV.", "check_against_measurements": {"summary": "This method failed its comparison with measurements on such contacts. Against 47 published barriers of cleanly laid contacts on III–V crystals, nearly all pure metals and two on an antimony-covered face, it was 0.30 eV off (root mean square), and 0.19 eV too low on average. The difference between two contacts on one crystal was 0.22 eV off, which is worse than the 0.17 eV of predicting none, though the difference between two semiconductors under one metal did beat that. These compounds, the ordered alloys and interface energies are unchecked. So these values are this method's, and aren't known to be a real contact's.", "properties": {}}, "notes": ["every interface is clean and at 0 K; the search lets the outer 3 to 4 Å of each crystal mix, which for a reactive metal can take up most or all of the contact, as that may be only 11 Å thick", "the search is short and can miss the lowest arrangement, and the barriers have no image lowering or band bending", "the k-mesh is shifted to leave out the zone's centre, so states at a band's very edge aren't sampled; a negative barrier means that the Fermi level lies in the band, and its size is rough", "VASP supplied the band edges' small steps from the k-mesh to the true extrema, and the spin–orbit shift", "the comparison with measurements above has no II–VI crystal; in a separate one, electron barriers on ZnS, ZnTe and CdTe were nearly 0.4 eV too low"], "caution": "Some of these results are doubtful; see the notes after them.", "electron_barrier_eV": 1.27, "hole_barrier_eV": 0.69, "hse06_band_gap_eV": 1.96, "interface_energy_J_per_m2": 0.92, "interface_energy_with_no_reservoir_J_per_m2": 1.51, "values_are": "means over the cells", "cells_without_a_result": 0, "barrier_standard_error_eV": 0.18, "barrier_standard_error_is": "from the difference between a cell's two interfaces", "chemical_potentials_against_the_elements_eV": {"Zn": -0.57, "Te": -0.57, "Pt": -1.45, "Al": -0.73}, "cells": [{"contact_face": "(100)", "contact_strains_percent": [3.6, 3.6], "area_angstrom2": 37.4, "formula": "Al16Pt10Te16Zn14", "electron_barrier_eV": 1.33, "hole_barrier_eV": 0.63, "interface_energy_J_per_m2": 0.7, "k_mesh": [4, 4, 1], "largest_force_eV_per_angstrom": 0.074, "relaxation_settled": true, "thickest_mixed_layer_angstrom": 0.0, "contact_atoms": 26, "contact_atoms_over_3.6_angstrom_from_the_semiconductors": 18, "structure_from_the_learned_potential": {"lattice_angstrom": [[4.324, 4.324, 0.0], [-4.324, 4.324, 0.0], [-0.018, 0.004, 36.08]], "species": ["Pt", "Pt", "Al", "Al", "Al", "Al", "Pt", "Pt", "Te", "Te", "Zn", "Zn", "Te", "Te", "Zn", "Zn", "Te", "Te", "Zn", "Zn", "Te", "Te", "Zn", "Zn", "Te", "Te", "Zn", "Zn", "Te", "Te", "Zn", "Zn", "Te", "Te", "Zn", "Zn", "Te", "Te", "Pt", "Pt", "Al", "Al", "Al", "Al", "Pt", "Pt", "Al", "Al", "Al", "Al", "Pt", "Pt", "Al", "Al", "Al", "Al"], "cartesian_positions_angstrom": [[0.03, 4.33, -14.423], [-4.294, 4.33, -14.423], [0.021, 2.17, -12.967], [0.021, 6.493, -12.967], [2.189, 4.334, -12.962], [-2.134, 4.334, -12.961], [-2.139, 2.172, -11.642], [-2.139, 6.495, -11.642], [-2.164, 4.333, -9.94], [2.161, 4.333, -9.94], [-0.002, 4.325, -8.406], [-4.326, 4.326, -8.405], [0.001, 2.165, -6.877], [0.0, 6.488, -6.877], [2.162, 6.486, -5.35], [2.162, 2.162, -5.35], [-2.162, 4.324, -3.822], [2.162, 4.324, -3.822], [4.324, 4.324, -2.293], [0.0, 4.324, -2.293], [0.0, 2.162, -0.764], [0.0, 6.486, -0.764], [2.162, 6.486, 0.764], [2.162, 2.162, 0.764], [-2.162, 4.324, 2.293], [2.162, 4.324, 2.293], [4.324, 4.324, 3.822], [0.0, 4.324, 3.822], [0.0, 2.162, 5.35], [0.0, 6.486, 5.35], [2.162, 6.484, 6.874], [2.162, 2.161, 6.874], [-2.164, 4.322, 8.404], [2.157, 4.322, 8.405], [4.319, 4.322, 9.93], [-0.006, 4.322, 9.931], [0.003, 2.159, 11.47], [0.004, 6.484, 11.47], [2.165, 2.164, 13.173], [-2.159, 2.164, 13.173], [0.005, 2.166, 14.49], [-2.153, 4.326, 14.495], [0.005, 6.489, 14.49], [2.171, 4.326, 14.495], [0.01, 4.329, 15.958], [0.01, 0.005, 15.958], [0.011, 2.168, 17.374], [0.011, 6.492, 17.374], [-2.152, 4.33, 17.386], [2.171, 4.33, 17.386], [2.173, 2.168, 18.807], [-2.151, 2.168, 18.807], [2.174, 4.33, 20.235], [-2.149, 4.33, 20.235], [0.011, 6.496, 20.225], [0.011, 2.172, 20.225]]}, "structure_relaxed_in_r2scan": {"lattice_angstrom": [[4.324, 4.324, 0.0], [-4.324, 4.324, 0.0], [-0.004, 0.005, 35.89]], "species": ["Pt", "Pt", "Al", "Al", "Al", "Al", "Pt", "Pt", "Te", "Te", "Zn", "Zn", "Te", "Te", "Zn", "Zn", "Te", "Te", "Zn", "Zn", "Te", "Te", "Zn", "Zn", "Te", "Te", "Zn", "Zn", "Te", "Te", "Zn", "Zn", "Te", "Te", "Zn", "Zn", "Te", "Te", "Pt", "Pt", "Al", "Al", "Al", "Al", "Pt", "Pt", "Al", "Al", "Al", "Al", "Pt", "Pt", "Al", "Al", "Al", "Al"], "cartesian_positions_angstrom": [[0.022, 4.33, -14.332], [-4.302, 4.33, -14.332], [0.017, 2.168, -12.986], [0.017, 6.492, -12.986], [2.183, 4.331, -12.948], [-2.141, 4.331, -12.948], [-2.146, 2.169, -11.616], [-2.146, 6.493, -11.616], [-2.159, 4.331, -9.941], [2.165, 4.331, -9.941], [0.001, 4.327, -8.416], [-4.322, 4.327, -8.416], [0.001, 2.165, -6.882], [0.001, 6.489, -6.882], [2.162, 6.486, -5.35], [2.162, 2.162, -5.35], [-2.162, 4.324, -3.822], [2.162, 4.324, -3.822], [4.324, 4.324, -2.293], [0.0, 4.324, -2.293], [0.0, 2.162, -0.764], [0.0, 6.486, -0.764], [2.162, 6.486, 0.764], [2.162, 2.162, 0.764], [-2.162, 4.324, 2.293], [2.162, 4.324, 2.293], [4.324, 4.324, 3.822], [0.0, 4.324, 3.822], [0.0, 2.162, 5.35], [0.0, 6.486, 5.35], [2.162, 6.486, 6.89], [2.162, 2.162, 6.89], [-2.162, 4.324, 8.426], [2.161, 4.324, 8.426], [4.323, 4.326, 9.967], [-0.001, 4.326, 9.967], [0.003, 2.164, 11.501], [0.003, 6.488, 11.501], [2.166, 2.164, 13.184], [-2.158, 2.164, 13.184], [0.004, 2.165, 14.52], [-2.155, 4.326, 14.56], [0.004, 6.489, 14.52], [2.168, 4.326, 14.56], [0.006, 4.327, 15.909], [0.006, 0.003, 15.909], [0.012, 2.166, 17.368], [0.012, 6.489, 17.368], [-2.154, 4.33, 17.375], [2.17, 4.33, 17.375], [2.175, 2.169, 18.738], [-2.149, 2.169, 18.738], [2.179, 4.332, 20.106], [-2.145, 4.332, 20.106], [0.013, 6.496, 20.1], [0.013, 2.172, 20.1]]}}, {"contact_face": "(110)", "contact_strains_percent": [3.6, -2.4], "area_angstrom2": 74.8, "formula": "Al42Pt21Te32Zn28", "electron_barrier_eV": 1.14, "hole_barrier_eV": 0.82, "interface_energy_J_per_m2": 1.08, "k_mesh": [4, 2, 1], "largest_force_eV_per_angstrom": 0.079, "relaxation_settled": true, "thickest_mixed_layer_angstrom": 0.0, "contact_atoms": 63, "contact_atoms_over_3.6_angstrom_from_the_semiconductors": 45, "structure_from_the_learned_potential": {"lattice_angstrom": [[4.324, 4.324, 0.0], [-8.647, 8.647, 0.0], [-0.033, 4.34, 38.327]], "species": ["Al", "Al", "Al", "Al", "Pt", "Pt", "Al", "Pt", "Al", "Al", "Al", "Al", "Al", "Pt", "Pt", "Al", "Al", "Pt", "Te", "Te", "Te", "Te", "Zn", "Zn", "Zn", "Zn", "Te", "Te", "Te", "Te", "Zn", "Zn", "Zn", "Zn", "Te", "Te", "Te", "Te", "Zn", "Zn", "Zn", "Zn", "Te", "Te", "Te", "Te", "Zn", "Zn", "Zn", "Zn", "Te", "Te", "Te", "Te", "Zn", "Zn", "Zn", "Zn", "Te", "Te", "Te", "Te", "Zn", "Zn", "Zn", "Zn", "Te", "Te", "Te", "Te", "Zn", "Zn", "Zn", "Zn", "Te", "Te", "Te", "Te", "Pt", "Al", "Pt", "Al", "Pt", "Al", "Al", "Al", "Al", "Al", "Pt", "Al", "Pt", "Pt", "Al", "Al", "Al", "Al", "Al", "Al", "Al", "Al", "Al", "Al", "Pt", "Pt", "Pt", "Al", "Al", "Al", "Al", "Al", "Al", "Pt", "Pt", "Pt", "Al", "Al", "Al", "Al", "Al", "Al", "Pt", "Pt", "Pt"], "cartesian_positions_angstrom": [[2.481, 4.012, -14.332], [-2.571, 4.735, -14.326], [0.299, 1.835, -14.292], [-0.393, 6.923, -14.29], [-2.954, 7.273, -14.184], [-5.788, 10.126, -14.177], [-5.512, 7.588, -14.185], [-0.045, 4.378, -14.195], [-3.234, 9.816, -14.171], [-1.755, 8.339, -12.328], [-4.08, 6.116, -12.334], [-6.988, 9.044, -12.326], [-4.688, 11.276, -12.295], [3.52, 5.101, -12.294], [-3.608, 3.659, -12.282], [1.046, 5.521, -12.286], [-1.12, 3.238, -12.268], [-2.213, 10.856, -11.928], [2.209, 3.939, -10.08], [-2.179, 4.754, -10.075], [-6.448, 8.508, -9.828], [-2.222, 8.844, -9.821], [-4.253, 4.32, -8.456], [-0.001, 4.314, -8.501], [4.259, 4.327, -8.434], [-4.332, 8.646, -8.28], [-0.014, 2.17, -6.932], [0.018, 6.48, -6.943], [-4.313, 6.456, -6.854], [-4.335, 10.837, -6.849], [-2.162, 10.809, -5.35], [2.162, 2.162, -5.35], [2.162, 6.486, -5.35], [-2.162, 6.486, -5.35], [-6.486, 8.647, -3.822], [2.162, 4.324, -3.822], [-2.162, 4.324, -3.822], [-2.162, 8.647, -3.822], [0.0, 8.647, -2.293], [-4.324, 8.647, -2.293], [4.324, 4.324, -2.293], [0.0, 4.324, -2.293], [-4.324, 6.486, -0.764], [-4.324, 10.809, -0.764], [0.0, 2.162, -0.764], [0.0, 6.486, -0.764], [2.162, 6.486, 0.764], [-2.162, 6.486, 0.764], [-2.162, 10.809, 0.764], [2.162, 2.162, 0.764], [-2.162, 4.324, 2.293], [-2.162, 8.647, 2.293], [-6.486, 8.647, 2.293], [2.162, 4.324, 2.293], [4.324, 4.324, 3.822], [0.0, 4.324, 3.822], [0.0, 8.647, 3.822], [-4.324, 8.647, 3.822], [0.0, 2.162, 5.35], [0.0, 6.486, 5.35], [-4.324, 6.486, 5.35], [-4.324, 10.809, 5.35], [-2.162, 10.757, 6.869], [2.162, 2.16, 6.844], [2.161, 6.533, 6.857], [-2.164, 6.49, 6.877], [2.134, 4.348, 8.338], [-6.458, 8.625, 8.35], [-2.163, 4.349, 8.459], [-2.162, 8.615, 8.484], [-0.003, 0.016, 9.77], [0.02, 4.396, 9.942], [-4.306, 4.327, 10.022], [-4.349, 8.58, 9.978], [-4.538, 10.882, 11.328], [0.133, 2.128, 11.336], [-4.788, 6.49, 11.59], [0.388, 6.439, 11.6], [2.09, 2.244, 13.437], [-3.271, 5.458, 13.772], [-3.696, 7.952, 13.777], [-1.234, 7.634, 13.798], [-0.813, 5.161, 13.799], [1.669, 4.724, 13.792], [-0.428, 2.699, 13.824], [-4.052, 10.424, 13.841], [-6.148, 8.436, 13.85], [3.12, 3.264, 15.672], [-0.085, 8.717, 15.707], [1.027, 1.216, 15.691], [2.818, 5.817, 15.681], [-2.98, 11.627, 15.691], [-2.633, 9.064, 15.793], [-1.865, 4.052, 15.794], [-4.766, 6.917, 15.832], [0.282, 6.191, 15.836], [-6.251, 8.348, 17.812], [-0.463, 2.556, 17.813], [-3.342, 5.453, 17.838], [-1.145, 7.659, 17.838], [-4.028, 10.56, 17.814], [1.768, 4.774, 17.809], [2.082, 2.239, 17.792], [-0.794, 5.106, 17.874], [-3.689, 8.006, 17.868], [3.116, 3.27, 19.917], [0.297, 6.188, 19.912], [-2.617, 9.094, 19.919], [-4.779, 6.929, 19.91], [1.046, 1.198, 19.914], [-1.873, 4.017, 19.92], [2.83, 5.809, 19.918], [-0.082, 8.719, 19.919], [-2.989, 11.628, 19.917], [-0.457, 2.548, 22.02], [-3.345, 5.458, 21.995], [-6.246, 8.34, 22.016], [-4.029, 10.561, 22.018], [1.762, 4.774, 22.017], [-1.138, 7.654, 21.995], [-0.79, 5.109, 21.96], [-3.691, 8.001, 21.964], [2.079, 2.231, 22.041]]}, "structure_relaxed_in_r2scan": {"lattice_angstrom": [[4.324, 4.324, 0.0], [-8.647, 8.647, 0.0], [-0.032, 4.344, 38.192]], "species": ["Al", "Al", "Al", "Al", "Pt", "Pt", "Al", "Pt", "Al", "Al", "Al", "Al", "Al", "Pt", "Pt", "Al", "Al", "Pt", "Te", "Te", "Te", "Te", "Zn", "Zn", "Zn", "Zn", "Te", "Te", "Te", "Te", "Zn", "Zn", "Zn", "Zn", "Te", "Te", "Te", "Te", "Zn", "Zn", "Zn", "Zn", "Te", "Te", "Te", "Te", "Zn", "Zn", "Zn", "Zn", "Te", "Te", "Te", "Te", "Zn", "Zn", "Zn", "Zn", "Te", "Te", "Te", "Te", "Zn", "Zn", "Zn", "Zn", "Te", "Te", "Te", "Te", "Zn", "Zn", "Zn", "Zn", "Te", "Te", "Te", "Te", "Pt", "Al", "Pt", "Al", "Pt", "Al", "Al", "Al", "Al", "Al", "Pt", "Al", "Pt", "Pt", "Al", "Al", "Al", "Al", "Al", "Al", "Al", "Al", "Al", "Al", "Pt", "Pt", "Pt", "Al", "Al", "Al", "Al", "Al", "Al", "Pt", "Pt", "Pt", "Al", "Al", "Al", "Al", "Al", "Al", "Pt", "Pt", "Pt"], "cartesian_positions_angstrom": [[2.465, 3.996, -14.335], [-2.553, 4.753, -14.334], [0.308, 1.845, -14.28], [-0.402, 6.906, -14.282], [-2.949, 7.27, -14.167], [-5.791, 10.131, -14.157], [-5.489, 7.593, -14.163], [-0.047, 4.374, -14.153], [-3.254, 9.814, -14.153], [-1.742, 8.386, -12.356], [-4.083, 6.132, -12.314], [-7.001, 9.005, -12.348], [-4.672, 11.261, -12.279], [3.52, 5.08, -12.311], [-3.61, 3.678, -12.306], [1.074, 5.54, -12.308], [-1.152, 3.217, -12.286], [-2.208, 10.855, -11.886], [2.189, 3.966, -10.041], [-2.17, 4.719, -10.036], [-6.449, 8.514, -9.839], [-2.22, 8.835, -9.834], [-4.257, 4.318, -8.464], [0.002, 4.318, -8.48], [4.256, 4.329, -8.448], [-4.333, 8.647, -8.298], [-0.01, 2.166, -6.917], [0.011, 6.484, -6.926], [-4.311, 6.456, -6.85], [-4.338, 10.837, -6.844], [-2.162, 10.809, -5.35], [2.162, 2.162, -5.35], [2.162, 6.486, -5.35], [-2.162, 6.486, -5.35], [-6.486, 8.647, -3.822], [2.162, 4.324, -3.822], [-2.162, 4.324, -3.822], [-2.162, 8.647, -3.822], [0.0, 8.647, -2.293], [-4.324, 8.647, -2.293], [4.324, 4.324, -2.293], [0.0, 4.324, -2.293], [-4.324, 6.486, -0.764], [-4.324, 10.809, -0.764], [0.0, 2.162, -0.764], [0.0, 6.486, -0.764], [2.162, 6.486, 0.764], [-2.162, 6.486, 0.764], [-2.162, 10.809, 0.764], [2.162, 2.162, 0.764], [-2.162, 4.324, 2.293], [-2.162, 8.647, 2.293], [-6.486, 8.647, 2.293], [2.162, 4.324, 2.293], [4.324, 4.324, 3.822], [0.0, 4.324, 3.822], [0.0, 8.647, 3.822], [-4.324, 8.647, 3.822], [0.0, 2.162, 5.35], [0.0, 6.486, 5.35], [-4.324, 6.486, 5.35], [-4.324, 10.809, 5.35], [-2.163, 10.766, 6.887], [2.163, 2.161, 6.868], [2.161, 6.528, 6.878], [-2.164, 6.492, 6.901], [2.138, 4.35, 8.356], [-6.461, 8.626, 8.366], [-2.164, 4.343, 8.464], [-2.163, 8.629, 8.483], [-0.002, 0.016, 9.82], [0.016, 4.387, 9.973], [-4.312, 4.324, 10.035], [-4.343, 8.59, 10.0], [-4.529, 10.879, 11.37], [0.122, 2.13, 11.376], [-4.737, 6.502, 11.576], [0.348, 6.445, 11.582], [2.091, 2.232, 13.431], [-3.247, 5.498, 13.832], [-3.711, 7.956, 13.851], [-1.248, 7.598, 13.864], [-0.786, 5.156, 13.857], [1.684, 4.703, 13.812], [-0.387, 2.704, 13.884], [-4.086, 10.416, 13.898], [-6.162, 8.435, 13.866], [3.125, 3.279, 15.698], [-0.079, 8.719, 15.706], [1.024, 1.194, 15.713], [2.812, 5.818, 15.701], [-2.978, 11.621, 15.718], [-2.615, 9.073, 15.832], [-1.87, 4.044, 15.829], [-4.782, 6.902, 15.885], [0.298, 6.205, 15.886], [-6.22, 8.368, 17.81], [-0.443, 2.58, 17.793], [-3.33, 5.454, 17.825], [-1.151, 7.658, 17.824], [-4.048, 10.532, 17.798], [1.741, 4.753, 17.806], [2.08, 2.238, 17.767], [-0.801, 5.119, 17.887], [-3.68, 7.992, 17.881], [3.124, 3.276, 19.875], [0.344, 6.229, 19.872], [-2.572, 9.139, 19.88], [-4.824, 6.888, 19.873], [1.041, 1.192, 19.874], [-1.913, 3.972, 19.881], [2.848, 5.793, 19.875], [-0.08, 8.72, 19.876], [-3.006, 11.645, 19.875], [-0.433, 2.578, 21.942], [-3.34, 5.468, 21.927], [-6.215, 8.363, 21.951], [-4.052, 10.534, 21.938], [1.736, 4.756, 21.954], [-1.139, 7.645, 21.926], [-0.802, 5.118, 21.864], [-3.676, 7.994, 21.869], [2.081, 2.235, 21.979]]}}, {"contact_face": "(100)", "contact_strains_percent": [3.6, 3.6], "area_angstrom2": 93.5, "formula": "Al40Pt23Te40Zn34", "electron_barrier_eV": 1.34, "hole_barrier_eV": 0.62, "interface_energy_J_per_m2": 0.99, "rough_electron_barriers_at_the_semiconductors_upper_and_lower_faces_from_the_field_in_its_middle_eV": [1.87, 0.81], "k_mesh": [4, 4, 1], "largest_force_eV_per_angstrom": 0.043, "relaxation_settled": true, "thickest_mixed_layer_angstrom": 0.0, "contact_atoms": 63, "contact_atoms_over_3.6_angstrom_from_the_semiconductors": 39, "structure_from_the_learned_potential": {"lattice_angstrom": [[4.324, 8.647, 0.0], [-8.647, 4.324, 0.0], [5.669, 0.425, 35.9]], "species": ["Pt", "Pt", "Pt", "Pt", "Pt", "Al", "Al", "Al", "Al", "Al", "Al", "Al", "Al", "Al", "Al", "Pt", "Pt", "Pt", "Pt", "Te", "Te", "Te", "Te", "Te", "Zn", "Zn", "Zn", "Zn", "Zn", "Te", "Te", "Te", "Te", "Te", "Zn", "Zn", "Zn", "Zn", "Zn", "Te", "Te", "Te", "Te", "Te", "Zn", "Zn", "Zn", "Zn", "Zn", "Te", "Te", "Te", "Te", "Te", "Zn", "Zn", "Zn", "Zn", "Zn", "Te", "Te", "Te", "Te", "Te", "Zn", "Zn", "Zn", "Zn", "Zn", "Te", "Te", "Te", "Te", "Te", "Zn", "Zn", "Zn", "Zn", "Zn", "Te", "Te", "Te", "Te", "Te", "Zn", "Zn", "Zn", "Zn", "Te", "Te", "Te", "Te", "Te", "Pt", "Pt", "Pt", "Pt", "Al", "Al", "Al", "Al", "Al", "Al", "Al", "Al", "Al", "Al", "Pt", "Pt", "Pt", "Pt", "Pt", "Al", "Al", "Al", "Al", "Al", "Al", "Al", "Al", "Al", "Al", "Pt", "Pt", "Pt", "Pt", "Pt", "Al", "Al", "Al", "Al", "Al", "Al", "Al", "Al", "Al", "Al"], "cartesian_positions_angstrom": [[-2.59, 5.654, -14.484], [-6.021, 3.012, -14.483], [-5.158, 9.099, -14.482], [0.869, 8.222, -14.489], [0.016, 2.173, -14.404], [-0.792, 6.844, -13.105], [-3.498, 10.475, -13.102], [-4.019, 7.262, -13.076], [-0.271, 10.054, -13.082], [1.762, 3.497, -13.053], [2.593, 9.502, -13.054], [-7.326, 4.712, -13.035], [-1.293, 3.956, -13.037], [2.176, 6.5, -13.046], [-4.309, 4.336, -12.983], [0.474, 5.23, -11.721], [3.878, 7.77, -11.719], [-5.696, 6.052, -11.676], [-2.924, 2.622, -11.674], [-2.148, 8.657, -11.423], [-6.523, 3.981, -10.044], [-2.116, 4.691, -10.036], [2.142, 9.093, -9.997], [-6.46, 8.213, -9.994], [-4.317, 4.32, -8.56], [-0.044, 4.156, -8.535], [-8.597, 4.494, -8.538], [-4.754, 8.698, -8.126], [0.438, 8.595, -8.132], [-0.005, 10.846, -6.906], [-4.318, 6.444, -6.906], [-4.336, 10.928, -6.934], [-0.0, 2.164, -6.832], [0.014, 6.371, -6.933], [2.162, 6.486, -5.35], [-2.162, 2.162, -5.35], [-2.162, 6.486, -5.35], [-2.162, 10.809, -5.35], [-6.486, 6.486, -5.35], [2.162, 8.647, -3.822], [-2.162, 4.324, -3.822], [-2.162, 8.647, -3.822], [-6.486, 4.324, -3.822], [-6.486, 8.647, -3.822], [-4.324, 8.647, -2.293], [0.0, 0.0, -2.293], [0.0, 4.324, -2.293], [0.0, 8.647, -2.293], [-4.324, 4.324, -2.293], [-4.324, 10.809, -0.764], [0.0, 2.162, -0.764], [0.0, 6.486, -0.764], [0.0, 10.809, -0.764], [-4.324, 6.486, -0.764], [-2.162, 6.486, 0.764], [-2.162, 10.809, 0.764], [-6.486, 6.486, 0.764], [2.162, 6.486, 0.764], [-2.162, 2.162, 0.764], [-2.162, 8.647, 2.293], [-6.486, 4.324, 2.293], [-6.486, 8.647, 2.293], [2.162, 8.647, 2.293], [-2.162, 4.324, 2.293], [0.0, 4.324, 3.822], [0.0, 8.647, 3.822], [-4.324, 4.324, 3.822], [-4.324, 8.647, 3.822], [-8.647, 4.324, 3.822], [0.0, 6.486, 5.35], [0.0, 10.809, 5.35], [-4.324, 6.486, 5.35], [-4.324, 10.809, 5.35], [0.0, 2.162, 5.35], [-6.483, 6.61, 6.888], [2.171, 6.393, 6.926], [-2.161, 2.26, 6.903], [-2.166, 6.31, 6.892], [-2.169, 10.818, 6.851], [-6.569, 4.366, 8.314], [-2.034, 4.286, 8.531], [2.008, 4.321, 8.525], [-2.161, 8.602, 8.334], [2.302, 8.663, 8.399], [-4.363, 4.403, 9.669], [-4.377, 8.632, 9.758], [0.076, 9.002, 9.565], [0.118, 0.161, 10.082], [-0.436, 10.849, 11.298], [-3.957, 6.41, 11.368], [0.261, 2.46, 11.428], [-4.66, 10.856, 11.412], [0.044, 6.518, 12.67], [-6.03, 7.307, 12.924], [-0.782, 0.404, 12.928], [-3.347, 3.896, 12.946], [-2.535, 10.018, 12.941], [-4.265, 8.644, 14.215], [-2.065, 2.158, 14.225], [0.891, 1.75, 14.249], [-4.641, 5.663, 14.242], [-5.061, 2.586, 14.27], [-3.871, 11.642, 14.282], [1.441, 4.65, 14.327], [1.885, 7.832, 14.322], [-1.74, 5.144, 14.338], [-1.316, 8.356, 14.328], [-6.409, 4.332, 15.62], [-0.368, 3.482, 15.734], [-2.936, 6.938, 15.737], [0.521, 9.508, 15.722], [3.068, 6.041, 15.747], [0.949, 1.721, 17.116], [-1.654, 5.212, 17.164], [-4.257, 8.652, 17.132], [1.787, 7.774, 17.154], [-5.128, 2.615, 17.127], [-3.802, 11.686, 17.123], [-2.09, 2.172, 17.129], [-4.695, 5.615, 17.12], [1.346, 4.761, 17.173], [-1.203, 8.222, 17.156], [-5.978, 7.34, 18.564], [0.063, 6.493, 18.598], [-2.523, 9.95, 18.559], [-0.786, 0.433, 18.546], [-3.394, 3.904, 18.56], [1.37, 4.752, 20.018], [-1.25, 8.218, 20.003], [-3.833, 11.677, 19.972], [-2.084, 2.161, 19.971], [-4.676, 5.632, 19.992], [0.928, 1.719, 19.978], [-1.671, 5.194, 20.013], [-4.252, 8.649, 19.998], [1.808, 7.811, 19.991], [-5.117, 2.601, 19.984]]}, "structure_relaxed_in_r2scan": {"lattice_angstrom": [[4.324, 8.647, 0.0], [-8.647, 4.324, 0.0], [5.681, 0.428, 35.863]], "species": ["Pt", "Pt", "Pt", "Pt", "Pt", "Al", "Al", "Al", "Al", "Al", "Al", "Al", "Al", "Al", "Al", "Pt", "Pt", "Pt", "Pt", "Te", "Te", "Te", "Te", "Te", "Zn", "Zn", "Zn", "Zn", "Zn", "Te", "Te", "Te", "Te", "Te", "Zn", "Zn", "Zn", "Zn", "Zn", "Te", "Te", "Te", "Te", "Te", "Zn", "Zn", "Zn", "Zn", "Zn", "Te", "Te", "Te", "Te", "Te", "Zn", "Zn", "Zn", "Zn", "Zn", "Te", "Te", "Te", "Te", "Te", "Zn", "Zn", "Zn", "Zn", "Zn", "Te", "Te", "Te", "Te", "Te", "Zn", "Zn", "Zn", "Zn", "Zn", "Te", "Te", "Te", "Te", "Te", "Zn", "Zn", "Zn", "Zn", "Te", "Te", "Te", "Te", "Te", "Pt", "Pt", "Pt", "Pt", "Al", "Al", "Al", "Al", "Al", "Al", "Al", "Al", "Al", "Al", "Pt", "Pt", "Pt", "Pt", "Pt", "Al", "Al", "Al", "Al", "Al", "Al", "Al", "Al", "Al", "Al", "Pt", "Pt", "Pt", "Pt", "Pt", "Al", "Al", "Al", "Al", "Al", "Al", "Al", "Al", "Al", "Al"], "cartesian_positions_angstrom": [[-2.603, 5.656, -14.474], [-6.017, 3.009, -14.486], [-5.166, 9.102, -14.473], [0.869, 8.212, -14.486], [0.005, 2.169, -14.385], [-0.784, 6.826, -13.114], [-3.507, 10.49, -13.109], [-4.042, 7.248, -13.075], [-0.251, 10.064, -13.092], [1.765, 3.48, -13.066], [2.58, 9.502, -13.071], [-7.332, 4.704, -13.048], [-1.294, 3.961, -13.047], [2.173, 6.499, -13.054], [-4.309, 4.33, -12.994], [0.492, 5.202, -11.735], [3.86, 7.786, -11.734], [-5.714, 6.022, -11.666], [-2.916, 2.631, -11.666], [-2.148, 8.655, -11.432], [-6.519, 3.962, -10.032], [-2.102, 4.694, -10.036], [2.175, 9.088, -9.998], [-6.48, 8.208, -10.002], [-4.312, 4.33, -8.578], [-0.044, 4.159, -8.522], [-8.586, 4.49, -8.525], [-4.752, 8.692, -8.144], [0.441, 8.608, -8.146], [-0.005, 10.852, -6.911], [-4.317, 6.448, -6.908], [-4.335, 10.911, -6.931], [0.002, 2.162, -6.821], [0.014, 6.39, -6.932], [2.162, 6.486, -5.35], [-2.162, 2.162, -5.35], [-2.162, 6.486, -5.35], [-2.162, 10.809, -5.35], [-6.486, 6.486, -5.35], [2.162, 8.647, -3.822], [-2.162, 4.324, -3.822], [-2.162, 8.647, -3.822], [-6.486, 4.324, -3.822], [-6.486, 8.647, -3.822], [-4.324, 8.647, -2.293], [0.0, 0.0, -2.293], [0.0, 4.324, -2.293], [0.0, 8.647, -2.293], [-4.324, 4.324, -2.293], [-4.324, 10.809, -0.764], [0.0, 2.162, -0.764], [0.0, 6.486, -0.764], [0.0, 10.809, -0.764], [-4.324, 6.486, -0.764], [-2.162, 6.486, 0.764], [-2.162, 10.809, 0.764], [-6.486, 6.486, 0.764], [2.162, 6.486, 0.764], [-2.162, 2.162, 0.764], [-2.162, 8.647, 2.293], [-6.486, 4.324, 2.293], [-6.486, 8.647, 2.293], [2.162, 8.647, 2.293], [-2.162, 4.324, 2.293], [0.0, 4.324, 3.822], [0.0, 8.647, 3.822], [-4.324, 4.324, 3.822], [-4.324, 8.647, 3.822], [-8.647, 4.324, 3.822], [0.0, 6.486, 5.35], [0.0, 10.809, 5.35], [-4.324, 6.486, 5.35], [-4.324, 10.809, 5.35], [0.0, 2.162, 5.35], [-6.482, 6.628, 6.884], [2.17, 6.391, 6.924], [-2.163, 2.265, 6.905], [-2.168, 6.307, 6.896], [-2.167, 10.809, 6.848], [-6.556, 4.371, 8.273], [-2.03, 4.286, 8.532], [2.004, 4.331, 8.521], [-2.158, 8.602, 8.344], [2.286, 8.665, 8.394], [-4.371, 4.412, 9.659], [-4.381, 8.636, 9.768], [0.072, 8.993, 9.598], [0.136, 0.137, 10.036], [-0.44, 10.878, 11.313], [-3.969, 6.411, 11.356], [0.283, 2.395, 11.419], [-4.652, 10.878, 11.403], [0.051, 6.534, 12.703], [-6.019, 7.282, 12.94], [-0.743, 0.414, 12.984], [-3.372, 3.897, 12.98], [-2.552, 10.048, 12.948], [-4.269, 8.648, 14.238], [-2.067, 2.164, 14.243], [0.909, 1.752, 14.295], [-4.644, 5.664, 14.28], [-5.071, 2.588, 14.3], [-3.853, 11.647, 14.324], [1.453, 4.63, 14.354], [1.905, 7.838, 14.35], [-1.751, 5.146, 14.366], [-1.337, 8.377, 14.341], [-6.397, 4.331, 15.657], [-0.376, 3.482, 15.751], [-2.938, 6.956, 15.744], [0.526, 9.508, 15.726], [3.068, 6.032, 15.761], [0.958, 1.714, 17.112], [-1.649, 5.221, 17.161], [-4.26, 8.653, 17.144], [1.785, 7.775, 17.151], [-5.128, 2.62, 17.128], [-3.793, 11.685, 17.125], [-2.084, 2.167, 17.124], [-4.703, 5.617, 17.127], [1.342, 4.758, 17.176], [-1.196, 8.234, 17.157], [-5.977, 7.348, 18.56], [0.063, 6.498, 18.597], [-2.521, 9.946, 18.547], [-0.792, 0.433, 18.532], [-3.379, 3.906, 18.545], [1.377, 4.756, 20.007], [-1.252, 8.224, 20.0], [-3.832, 11.674, 19.962], [-2.08, 2.162, 19.966], [-4.663, 5.636, 19.978], [0.939, 1.717, 19.961], [-1.673, 5.203, 20.009], [-4.239, 8.642, 19.988], [1.806, 7.811, 19.986], [-5.108, 2.597, 19.96]]}}], "notes_on_the_results": {"notes": ["in cells 1, 2 and 3 the two interfaces together are rich in the semiconductor's anions, as the search could choose among a face's endings and add atoms; a real contact with fewer to draw on could have another barrier", "the search could add or remove atoms at the chemical potentials given, as if from a reservoir, and the interface energy includes what that gained; had the two crystals been their only source, with pure elements left over, the same cells would give 1.51 J/m², or less if those elements reacted in turn", "the calculated gap is 0.2 to 0.4 eV narrower than the measured one"]}, "run_times": ["structure search with the learned potential PET-MAD, 3 runs (56 to 137 atoms): 507 to 1,082 s each on 16 vCPUs (AMD EPYC).", "r²SCAN relaxation in our DFT code, 3 runs (56 to 137 atoms): 39 to 136 s each on 16 vCPUs (AMD EPYC, Intel Xeon).", "r²SCAN single point in our DFT code (56 atoms): 255 s on 16 vCPUs (Intel Xeon).", "r²SCAN single point in our DFT code, 2 runs (123 to 137 atoms): 239 to 286 s each on 16 vCPUs (Intel Xeon)."]}